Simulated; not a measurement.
{"formula": "CoGa2GeO6", "space_group": "C2/c", "property": "refractive index and optical absorption", "method": {"name": "r²SCAN+U by independent particles, moved to HSE06's gap, without excitons, local fields, phonons or spin–orbit coupling", "program": "dft", "known_error": "We have no test on magnets, and in our tests on 54 other crystals with direct gaps over 1.2 eV, it missed the refractive index measured below the gap by 3% on average."}, "notes": ["In a magnet one shift for all transitions is crude, and those within an ion's own shell, which colour many such crystals, are missing.", "The onsets share the error of HSE06's gap. In our tests on 44 magnetic insulators of 3d metals, HSE06 missed the measured gap, mostly an edge of absorption, by 0.7 eV on average, and was usually too wide.", "The remaining notes are on the crystal's structure and ground state.", "In our tests on oxides, the gap in r²SCAN with a U missed measured ones by 0.5 eV on average, and was about as often too wide as too narrow.", "r²SCAN+U can choose the wrong magnetic order, or give one to a crystal that really has none."], "values": {"refractive_index_at_long_wavelengths": 1.91, "electronic_permittivity": 3.66, "refractive_index_at_589_nm": 1.95, "refractive_index_at_589_nm_by_polarisation": {"at 5° from a": 1.93, "along b": 1.96, "nearly perpendicular to the ab plane": 1.96}, "birefringence_at_long_wavelengths": 0.038, "birefringence_at_589_nm": 0.037, "abbe_number": null, "onset_of_direct_absorption_at_1_per_μm_eV": 3.83, "onset_above_band_gap_eV": 1.15, "onset_of_direct_absorption_at_10_per_μm_eV": 5.05, "direct_absorption_at_589_nm_per_μm": 0, "efficiency_of_an_ideal_solar_cell_0.5_μm_thick_by_direct_absorption_percent": 1.0}, "structure": {"cell": {"a": 9.339, "b": 8.837, "c": 5.157, "beta": 97.81}, "sites": [["Co", "4e", 0, 0.0871, 0.25], ["Ga", "8f", 0.1865, 0.4028, 0.2951], ["Ge", "4e", 0, 0.7348, 0.25], ["O", "8f", 0.1044, 0.2555, 0.0805], ["O", "8f", 0.1147, 0.1035, 0.6321], ["O", "8f", 0.129, 0.4136, 0.63]], "relaxed_in": "r²SCAN+U (U = 2.3 eV on Co)", "starting_structure": "a calculated one from the Alexandria database"}, "ground_state": {"method": "r²SCAN+U", "program": "dft", "energy_above_hull_meV_per_atom": 35, "magnetic_order": "antiferromagnetic"}, "notes_on_the_results": {"notes": ["Every transition is moved up by 0.86 eV, which makes the least direct gap 2.69 eV, as in HSE06. That is also its band gap, to within 0.02 eV.", "The transition across r²SCAN+U's least direct gap is weak: its Kane energy 2|p|²/m is 0.02 eV, as a mean over polarisations. The first transition at that point whose mean Kane energy is 1 eV or more lies 1.13 eV higher.", "Direct absorption that is under 1 per μm, but can still matter in a thick piece, begins at the least direct gap of 2.69 eV.", "Some polarisation reaches 1 per μm at 3.70 eV, and at 4.04 eV all of them do, a spread of 0.34 eV. The first polarisation lies along b and the last at 32° from c, 90° apart.", "Up to 10 eV, the mean ε₂, smoothed by 0.1 eV, has peaks of 2.9 at 8.1 eV and 3.1 at 9.2 eV.", "The mean index rises by 0.0287 from 656 to 486 nm, for an Abbe number of 33.1, which doesn't count, since the crystal absorbs at or near those wavelengths.", "Sunlight (AM1.5G) offers 4.2 mA/cm² above the band gap of 2.68 eV, of which a film 500 nm thick on a mirror, with no reflection at its front, absorbs 0.5. With only the radiative loss of a perfect absorber with that gap, a film's efficiency would be 1.0%."]}, "run_times": {"this_property": ["HSE06 single point with band energies (40 atoms, 16 k-points, bands at 4 k-points, spin-polarised): 64 s on 16 vCPUs (AMD EPYC).", "r²SCAN+U single point with independent-particle optics (40 atoms, 96 k-points, 306 bands, k·p interpolation between the k-points, spin-polarised): 3.0 min on 16 vCPUs (AMD EPYC).", "r²SCAN+U single point with independent-particle optics (40 atoms, 96 k-points, 1 k-point for the optics, 73 empty bands, spin-polarised): 83 s on 16 vCPUs (AMD EPYC).", "Together these used 87 vCPU-minutes."]}}